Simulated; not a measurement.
{"formula": "PbO", "space_group": "P4/nmm", "property": "Seebeck coefficient against doping and temperature", "of": {"carriers": "electrons"}, "method": {"name": "Boltzmann equation at a constant relaxation time, on r²SCAN's bands with spin–orbit coupling and without rVV10", "program": "The DFT code and BoltzTraP2 26.3.1", "known_error": "In our only tests with gaps over 1 eV in r²SCAN, on three oxides and TiCoSb, whose gaps reach 2.2 eV, it fell short of all 14 measured coefficients, typically by a third."}, "notes": ["BoltzTraP2 interpolated the bands from 141 k-points that symmetry leaves distinct, and misses further points near the edges by about 1 meV.", "Each mass is that of one parabolic band with as many electrons and the same conductivity or Seebeck coefficient.", "The values without an axis are for grains of all orientations side by side.", "While one sign of carrier conducts, the coefficient depends on how the relaxation time changes with energy, and not on its length. The second set of values has scattering in proportion to the density of states, which in doped crystals missed measurements by more, nearly always falling short, and sometimes had the wrong sign.", "The highest power factor is sought among the dopings of 10¹⁷ to 10²¹ per cm³ that give the coefficient the carriers' own sign, and leave the Fermi level within 0.5 eV of the gap.", "Doping only moves the Fermi level in the static crystal's bands, which is crude at 10²¹ per cm³. Phonon drag and polarons are left out, and whether the crystal can be so doped or so heated isn't calculated.", "The remaining notes are on the crystal's structure and ground state.", "The gap in r²SCAN+rVV10 is typically 20 to 30% too narrow, by our tests."], "caution": "Some of these results are doubtful; see the notes after them.", "values": {"net_doping_per_cm3": [1e+18, 1e+19, 1e+20, 1e+21], "seebeck_coefficient_microvolt_per_K": {"300 K": [-424, -230, -76, null], "600 K": [-511, -314, -136, null], "900 K": [-564, -367, -181, null]}, "seebeck_coefficient_with_scattering_by_density_of_states_microvolt_per_K": {"300 K": [-384, -191, -49, null], "600 K": [-464, -268, -97, null], "900 K": [-513, -317, -134, null]}, "seebeck_coefficient_by_axis_microvolt_per_K": {"a": {"300 K": [-426, -231, -76, null], "600 K": [-511, -315, -136, null], "900 K": [-564, -367, -180, null]}, "c": {"300 K": [-419, -226, -76, null], "600 K": [-509, -313, -137, null], "900 K": [-564, -367, -182, null]}}, "conductivity_over_relaxation_time_1e18_per_ohm_m_s": {"300 K": [0.075, 0.75, 7.4, null], "600 K": [0.074, 0.74, 7.2, null], "900 K": [0.072, 0.72, 7.0, null]}, "conductivity_over_relaxation_time_by_axis_1e18_per_ohm_m_s": {"a": {"300 K": [0.079, 0.81, 8.0, null], "600 K": [0.08, 0.8, 7.8, null], "900 K": [0.078, 0.77, 7.6, null]}, "c": {"300 K": [0.065, 0.65, 6.2, null], "600 K": [0.063, 0.63, 6.1, null], "900 K": [0.061, 0.61, 6.0, null]}}, "undoped_seebeck_coefficient_microvolt_per_K": {"900 K": -531}, "undoped_seebeck_coefficient_with_scattering_by_density_of_states_microvolt_per_K": {"900 K": -811}, "undoped_seebeck_coefficient_by_axis_microvolt_per_K": {"a": {"900 K": -629}, "c": {"900 K": -328}}, "undoped_conductivity_over_relaxation_time_1e18_per_ohm_m_s": {"900 K": 0.0012}, "undoped_conductivity_over_relaxation_time_by_axis_1e18_per_ohm_m_s": {"a": {"900 K": 0.0012}, "c": {"900 K": 0.0011}}, "undoped_carriers_of_each_sign_per_cm3": {"900 K": 1.3e+16}, "fermi_level_above_the_conduction_band_bottom_eV": {"300 K": [-0.07, 0.0, 0.13, null], "600 K": [-0.18, -0.06, 0.11, null], "900 K": [-0.32, -0.14, 0.08, null]}, "conductivity_mass_in_electron_masses": {"300 K": [0.38, 0.37, 0.38, null], "600 K": [0.38, 0.38, 0.39, null], "900 K": [0.39, 0.39, 0.4, null]}, "seebeck_mass_in_electron_masses": {"300 K": [0.58, 0.57, 0.57, null], "600 K": [0.57, 0.57, 0.57, null], "900 K": [0.58, 0.58, 0.58, null]}, "highest_power_factor_over_relaxation_time_1e10_W_per_m_K2_s": {"300 K": 4.8, "600 K": 13, "900 K": 24}, "doping_at_that_power_factor_per_cm3": {"300 K": 4e+19, "600 K": 1e+20, "900 K": 2e+20}, "seebeck_coefficient_at_that_power_factor_microvolt_per_K": {"300 K": -134, "600 K": -134, "900 K": -133}, "gap_of_these_bands_eV": 1.48}, "structure": {"origin_choice": 2, "cell": {"a": 3.978, "c": 5.012}, "sites": [["Pb", "2c", 0.25, 0.25, 0.2363], ["O", "2a", 0.75, 0.25, 0]], "relaxed_in": "r²SCAN+rVV10", "starting_structure": "a measured one from the Crystallography Open Database"}, "ground_state": {"method": "r²SCAN+rVV10", "program": "dft", "energy_above_hull_meV_per_atom": 0, "magnetic_order": "none"}, "notes_on_the_results": {"notes": ["The bands have a gap of 1.48 eV, against a gap of 1.53 eV without spin–orbit coupling.", "Within 0.3 eV of their bottom, the conduction bands have minima at M (one valley, shared by 2 bands). Valleys with a barrier of under 15 meV between them count as one.", "The undoped values hang on the gap, and the coefficient above all on the assumption that electrons and holes have the same relaxation time. At 900 K they hold only for a perfect crystal, since a real one's defects can outnumber so few carriers. At 900 K the coefficient can be tens of μV/K off, since the sums count no state over 18 kT from the Fermi level. At 300 and 600 K the gap is too wide for the sums to give them.", "A null Seebeck coefficient at one doping is where the Fermi level would lie over 0.5 eV beyond the gap, which wasn't calculated."]}, "run_times": {"this_property": ["r²SCAN single point, 2 runs (4 atoms): 2 s (108 k-points) and 2 s (490 k-points) on 4 vCPUs.", "r²SCAN single point with band energies, 2 runs (4 atoms, 108 k-points): 2 s (bands at 13 k-points) and 3 s (bands at 89 k-points) on 4 vCPUs.", "r²SCAN+SOC single point with band energies, 3 runs (4 atoms, 108 k-points): from 11 s (bands at 19 k-points) to 19 s (bands at 102 k-points) on 4 vCPUs, summing to 43 s.", "BoltzTraP2, band interpolation and Boltzmann transport (4 atoms, 4 bands, 141 irreducible k-points): 5 s on 4 vCPUs (AMD EPYC).", "BoltzTraP2, band interpolation and search for valleys (4 atoms, 4 bands, 141 irreducible k-points): 3 s on 4 vCPUs (AMD EPYC).", "Together these used 4.0 vCPU-minutes."]}}